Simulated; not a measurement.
{"formula": "Mn2Pd3Pt3", "space_group": "Pmmm", "property": "magnetic ground state among collinear orders", "method": {"name": "r²SCAN", "program": "dft", "known_error": "On metals of V to Ni other than oxides and halides in our tests, it told rightly whether a magnet has a net moment or is an antiferromagnet in 82 of 96, made strong magnets' net moments 14% too large on average, and gave moments to 13 of 22 that have no magnetic order. Its competing phases and elements may have used one too. Put on one zero, their energies agreed within 0.13 meV per atom in nine of ten, but about one magnetic run in fifty ended in another state."}, "notes": ["The moments are spins alone, and a site's is that within a sphere whose radius is about 0.4 of its atom's shortest bond.", "A label such as Pd1 counts that element's sites, in the structure's order.", "The values with spin–orbit coupling rest on a further run, with no atom moved and the spins started along c. All the others leave it out.", "Plain r²SCAN's moments in the antiferromagnetic metals that we tested were about right where the measured ones are large, but 1 to 2 μB too high where those are about 2 μB or less. Plain r²SCAN also gives moments, small or large, to many metals that have no magnetic order."], "caution": "Some of these results are doubtful; see the notes after them.", "values": {"magnetic_order": "antiferromagnetic", "kind_of_order_is_decided_in_this_method": true, "net_moment_μB_per_formula_unit": 0.0, "site_moments_μB": {"Mn": [4.11, -4.11], "Pd1": [0.24, -0.24], "Pd3": [0.23, -0.23], "Pt2": [0.19, -0.19]}, "with_spin_orbit": {"sizes_of_spin_moments_μB": {"Mn": 4.1, "Pd": {"from": 0.0, "to": 0.22}, "Pt": {"from": 0.0, "to": 0.17}}}, "without_it_on_the_same_k_points": {"sizes_of_spin_moments_μB": {"Mn": 4.11, "Pd": {"from": 0.0, "to": 0.23}, "Pt": {"from": 0.0, "to": 0.19}}}, "list_of_orders": [{"order": "the ground state's order (spins opposed in 1/6 of the Mn–Mn pairs at 3.90 Å)", "energy_meV_per_magnetic_atom": -9.3}, {"order": "parallel spins", "energy_meV_per_magnetic_atom": 0}, {"order": "spins opposed in half of the Mn–Mn pairs at 3.90 Å", "energy_meV_per_magnetic_atom": 17.4}, {"order": "spins opposed in 2/3 of the Mn–Mn pairs at 3.90 Å", "energy_meV_per_magnetic_atom": 24}, {"order": "spins opposed in all of the Mn–Mn pairs at 3.90 Å", "energy_meV_per_magnetic_atom": 139}]}, "structure": {"cell": {"a": 3.903, "b": 3.912, "c": 7.792}, "sites": [["Mn", "2q", 0, 0, 0.2487], ["Pd", "1b", 0.5, 0, 0], ["Pd", "1d", 0.5, 0, 0.5], ["Pd", "1e", 0, 0.5, 0], ["Pt", "1g", 0, 0.5, 0.5], ["Pt", "2t", 0.5, 0.5, 0.2501]], "relaxed_in": "r²SCAN", "starting_structure": "a calculated one from the Alexandria database"}, "ground_state": {"method": "r²SCAN", "program": "dft", "energy_above_hull_meV_per_atom": 0}, "notes_on_the_results": {"notes": ["By their coarse meshes of k-points, the list's energies can be several meV off.", "Spins are parallel out to 3.88 Å, and opposed in 1/5 of the Mn–Mn pairs at 3.91 Å and in none at 5.50 Å. The spins form (001) layers 3.9 Å apart, two up and two down.", "This is the lowest state found from 16 collinear starts. The list's distances and energies, per Mn, are from rougher runs with fewer k-points, on the structure relaxed from parallel spins. With the two compared states relaxed and with the full k-points, this state lies 9.1 meV per Mn below parallel spins. The list leaves out further states, from +7.1 up."]}}